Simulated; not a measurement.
{"fragment": "Si3H8", "formula": "Si3H8", "covered_by": "Cl*, 10 in the cell, or 8.0 a nm²", "face": "tetragonal WSi₂(112)", "about": "Part of a network of reactions for the thermal atomic layer deposition of WSi2 on itself. The slab was cut from the crystal at rev-vdW-DF2's lattice (a = 3.226, c = 7.858 Å), and is 8.4 Å thick, with its lowest 57% of atoms held and Si outermost. In rev-vdW-DF2 it had the lowest surface energy of 19 endings of 9 low-index faces that aren't polar, each in its smallest cell, at chemical potentials midway between those of the film's equilibria with its two neighbouring solids. In rev-vdW-DF2's tests of this slab with Cl, CO and an adatom, a finer k-mesh than the energies' moved an energy of adsorption by up to 0.005 eV (0.3%), a wider cell (where the site was the same) by 0.04 eV (2.4%), and more held layers by 0.09 eV (5.5%), where the percentages are of those energies' mean size. Its outer atoms shift off their symmetric places, in patterns that lie within 0.02 eV a cell of one another. The film is taken to be this form of the crystal, though it may grow in another, or be amorphous.", "method": "Plane-wave PAW DFT in our DFT code. rev-vdW-DF2 made the structures and vibrations, from starts that learned potentials proposed, and r²SCAN+rVV10, optB88-vdW and RPBE are single points on those structures. optB88-vdW is close kin to rev-vdW-DF2, so their agreement shows little. RPBE has no dispersion, so it binds large fragments too weakly, to the slab and to each other. A star marks what is adsorbed. Energies are electronic, with no zero-point energy unless they say so. PET-MAD ran with D3 dispersion. The slab is W24Si60, with its lowest 48 atoms held, in a cell of 1.24 nm² by 27.5 Å, with a dipole correction. Its k-mesh is 2×2 shifted for structures and 3×3 for energies, which are extrapolated from a Gaussian smearing of 0.2 eV. Each energy had a search for lower electronic states. rev-vdW-DF2's also tested for a magnet, and the other methods have spin only where it found one. In a bond or a structure the slab's atoms are marked (s) and the layer's (l), and z is from the slab's highest atom under the layer alone. Atoms count as bonded within 1.22 times the sum of their covalent radii plus 0.1 Å, and hollows of different stacking aren't told apart. Wavenumbers are with the slab held still, so by the reduced mass the stretch of a bond to one of its atoms is too low, by up to about half where that atom is much the lighter. The layer is held still too, so the stretch of a heavy atom's bond to one of its light atoms can be several times too low. The layer's copies are spectators, and whatever the equation names is added to them. Every structure has that same count, which stay whole on the slab but are arranged anew, and its energy is taken against the layer alone, as its own search arranged it, which needn't be the lowest way. What is added can squeeze the spectators into the rest of a small cell, which can cost more than on a wide face at this coverage. Only a metal atom that is added, bare or in a complex, may bond to spectators, and not if one of its ligands is their like. Any other bond to one counts as another species, and so as another step. Whether such a layer would form, or last at a process's temperature, isn't tested here.", "the_layer_alone_in_rev-vdW-DF2": {"copies_by_their_bonds": {"Cl to 1 Si": 9, "Cl to 1 Si and 1 W": 1}, "it_rebuilds_the_face": "It moves atoms of the slab by up to about 1.8 Å."}, "known_errors": ["Against 9 binding energies of H, O and small molecules on Ru, Rh and Ir, derived from measurements, the mean absolute error was 0.33 eV (29% of the mean size) in rev-vdW-DF2, 0.49 (43%) in r²SCAN+rVV10, 0.33 (29%) in optB88-vdW and 0.29 (25%) in RPBE. In rev-vdW-DF2, all of them were too strong. RPBE's error is mostly that of NH₃ and two alkanes, which it binds too weakly or not at all. In rev-vdW-DF2, 7 differences between them of over 0.2 eV (0.61 on average) were 25% off, and 100% had the right sign. So rev-vdW-DF2 missed our pass mark (0.2 eV and 25%, with differences under 50% off and 85% right in sign). Trends between faces are barely tested. No measured case had a halogen, a precursor or a large ligand, or was on Mo or a compound.", "That check is of clean faces. Among spectators only two values were checked, water's binding among O on Ru and CO's barrier to burning among O on Rh (with 0.44 of a layer, against the measured 0.5), and the mean absolute error was 0.18 eV (20% of the mean size) in rev-vdW-DF2, 0.33 (37%) in r²SCAN+rVV10, 0.18 (21%) in optB88-vdW and 0.27 (30%) in RPBE. These are too few for a pass.", "A lower arrangement may exist. A fragment that is no step's reactant has seldom had such a start.", "Of 161 random states and tops on covered faces, a search twice as long from another seed found one lower by over 0.1 eV for 29 (18%), by 1.12 eV at most, and only a higher one for 25. It found one for 1 of the 2 that had none.", "In 14 random cases with no spin in the narrower cells, VASP's r²SCAN+rVV10 gave the saddles' heights over their two ends within 0.008 eV of this program's on average (1.0% of their mean size), and 0.04 eV at worst."], "search": "The learned potential PET-MAD relaxed 112 starts, and then 96 changes to the lowest. The starts brought the free molecule down onto the layer or into a hole in it, or took its poses from the clean face, so a lower form may lie behind a barrier. Some were set aside, as one of the slab's atoms left its site (2 starts). Another learned potential relaxed the lowest again. DFT relaxed 4 of the proposed structures.", "reaction": "Si3H8(g) → Si3H8*", "its_energy_eV": {"covered": {"rev-vdW-DF2": -0.48, "r²SCAN+rVV10": -0.48, "optB88-vdW": -0.65, "RPBE": 0.35, "range": "1.00 eV, 204% of their mean size (0.17 eV without RPBE)", "signs": "differ, but only by RPBE's"}, "clean": {"rev-vdW-DF2": -0.54, "r²SCAN+rVV10": -0.52, "optB88-vdW": -0.64, "RPBE": 0.28}}, "rise_from_the_clean_face_eV": {"rev-vdW-DF2": 0.06, "r²SCAN+rVV10": 0.04, "optB88-vdW": -0.01, "RPBE": 0.07, "range": "0.08 eV, of values near zero (0.07 eV without RPBE)", "signs": "too near zero to tell"}, "in_rev-vdW-DF2": {"bonded": "it lies clear of the slab", "bonded_on_the_clean_face": "no bond to the slab", "bonds_to_the_slab_Å": "none, and the nearest contact is 3.25 Å", "own_bonds_Å": {"Si1–H2": 1.5, "Si1–H3": 1.49, "Si1–H4": 1.49, "Si1–Si5": 2.35, "Si5–H6": 1.5, "Si5–H7": 1.5, "Si5–Si8": 2.35, "Si8–H9": 1.49, "Si8–H10": 1.5, "Si8–H11": 1.49}, "bader_charge_e": 0.02, "bader_charges_e": {"Si1": 1.94, "Si5": 1.27, "Si8": 1.94}, "work_function_eV": {"the_layer_alone": 5.64, "with_it": 5.68}, "wavenumbers_cm-1": "30 41 47 52 75 83 108 126 144 334 381 411 419 457 549 574 679 686 840 853 891 912 914 917 923 2104 2134 2140 2144 2151 2154 2155 2161", "to_the_nearest_spectators_Å": ["H6–Cl(l) 3.14", "Si1–Cl(l) 3.64", "Si5–Cl(l) 3.69"], "structure_Å": "Si1 0.00 0.00 4.14; H2 0.21 0.41 5.56; H3 1.29 -0.54 3.61; H4 -1.03 -1.09 4.12; Si5 -0.76 1.86 2.93; H6 0.23 2.97 3.07; H7 -0.89 1.54 1.47; Si8 -2.82 2.53 3.85; H9 -3.74 1.36 3.94; H10 -2.57 3.04 5.23; H11 -3.49 3.60 3.05; Cl(l) 1.87 4.66 0.99; Cl(l) -0.64 -1.84 1.06; Cl(l) 2.36 1.15 1.10"}, "notes_on_the_results": {"doubts": ["Si3H8*, with the layer, moves an atom of the slab by about 1.75 Å, so it doesn't simply lie on the face as that was cut."]}, "run_times": ["a search for a fragment's layers with the learned potential PET-MAD (102 atoms): 2,910 s on 16 vCPUs (AMD EPYC).", "anneals by molecular dynamics, and relaxations with a learned potential, and not DFT (94 atoms): 142 s on one shared H100.", "relaxations with a learned potential, and not DFT, 2 runs (94 to 105 atoms): 1 to 2 s each on one shared H100.", "rev-vdW-DF2 relaxation of a slab in our DFT code, 9 runs (94 to 105 atoms): 66 to 273 s each on 16 vCPUs (AMD EPYC, Intel Xeon).", "rev-vdW-DF2 single point on a slab in our DFT code, with a search for lower electronic states, 6 runs (94 to 105 atoms): 36 to 425 s each on 16 vCPUs (AMD EPYC, Intel Xeon).", "a search for a fragment's poses with the learned potential PET-MAD (95 atoms): 637 s on 16 vCPUs (AMD EPYC).", "a search for a fragment's poses among spectators with the learned potential PET-MAD (105 atoms): 1,178 s on 16 vCPUs (Intel Xeon).", "r²SCAN+rVV10 single point on a slab in our DFT code, with a search for lower electronic states, 3 runs (94 to 105 atoms): 102 to 123 s each on 16 vCPUs (AMD EPYC).", "optB88-vdW single point on a slab in our DFT code, with a search for lower electronic states, 3 runs (94 to 105 atoms): 36 to 42 s each on 16 vCPUs (AMD EPYC).", "RPBE single point on a slab in our DFT code, with a search for lower electronic states, 3 runs (94 to 105 atoms): 33 to 74 s each on 16 vCPUs (AMD EPYC, Intel Xeon).", "rev-vdW-DF2 force constants of an adsorbate by finite differences in our DFT code, 2 runs (105 atoms): 476 to 660 s each on 16 vCPUs (AMD EPYC, Intel Xeon)."]}